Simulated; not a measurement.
{"formula": "C26H20N2O2S4", "space_group": "P-1", "property": "band gap", "method": {"name": "HSE06, without phonons or spin–orbit coupling, but for the values that name the coupling", "program": "dft", "known_error": ""}, "notes": ["Coordinates of k are in the reciprocal axes of the conventional cell."], "values": {"band_gap_eV": 1.51, "gap_type": "indirect, but nearly direct", "valence_top_at": "zone-boundary point k = (0, 0.5, 0)", "conduction_bottom_at": "zone-boundary point k = (0.5, −0.5, 0)", "least_direct_gap_eV": 1.54, "least_direct_gap_at": "zone-boundary point k = (0, 0.5, 0)", "band_gap_with_spin_orbit_eV": 1.51}, "structure": {"cell": {"a": 7.132, "b": 7.557, "c": 10.923, "alpha": 104.39, "beta": 101.98, "gamma": 89.82}, "sites": [["C", "2i", 0.0039, 0.4631, 0.4375], ["C", "2i", 0.0699, 0.3518, 0.2173], ["C", "2i", 0.0788, 0.0579, 0.5397], ["C", "2i", 0.0795, 0.1374, 0.6724], ["C", "2i", 0.0799, 0.9032, 0.2767], ["C", "2i", 0.1528, 0.6561, 0.6546], ["C", "2i", 0.2307, 0.0153, 0.3528], ["C", "2i", 0.2349, 0.8338, 0.8849], ["C", "2i", 0.2356, 0.0956, 0.4866], ["C", "2i", 0.2355, 0.2542, 0.7481], ["C", "2i", 0.3455, 0.7326, 0.9787], ["C", "2i", 0.3881, 0.2906, 0.6952], ["C", "2i", 0.3889, 0.2122, 0.5661], ["H", "2i", 0.0773, 0.8421, 0.1752], ["H", "2i", 0.1472, 0.9361, 0.9324], ["H", "2i", 0.2353, 0.317, 0.8489], ["H", "2i", 0.2485, 0.6591, 0.0163], ["H", "2i", 0.331, 0.9006, 0.8425], ["H", "2i", 0.3511, 0.0464, 0.3138], ["H", "2i", 0.4395, 0.6363, 0.9323], ["H", "2i", 0.4349, 0.8311, 0.0604], ["H", "2i", 0.5076, 0.3818, 0.7554], ["H", "2i", 0.5074, 0.2406, 0.5247], ["O", "2i", 0.3008, 0.702, 0.6295], ["N", "2i", 0.1055, 0.7109, 0.7754], ["S", "2i", 0.1672, 0.3063, 0.0898], ["S", "2i", 0.1914, 0.4909, 0.3654]], "relaxed_in": "r²SCAN+rVV10", "starting_structure": "a measured one from the Crystallography Open Database"}, "ground_state": {"method": "r²SCAN+rVV10", "program": "dft", "energy_above_hull_meV_per_atom": 167, "band_gap_eV": 1.0, "magnetic_order": "none"}, "notes_on_the_results": {"notes": ["Spin–orbit coupling doesn't change the gap in r²SCAN on this structure, and so is taken not to change HSE06's.", "The remaining notes are on the crystal's structure and ground state.", "Its volume ends 6% smaller than in the measured structure from which it began. The calculation leaves out thermal and zero-point expansion."]}, "run_times": {"this_property": ["HSE06 single point with band energies (54 atoms, 24 k-points, bands at 4 k-points): 39 s on 32 vCPUs (Intel Xeon).", "r²SCAN single point, 2 runs (54 atoms): 11 s (18 k-points) and 24 s (80 k-points) on 16 vCPUs (Intel Xeon).", "r²SCAN single point with band energies, 3 runs (54 atoms, 18 k-points): from 14 s (bands at 15 k-points) to 50 s (bands at 108 k-points) on 16 vCPUs (Intel Xeon), summing to 94 s.", "r²SCAN+SOC single point with band energies (54 atoms, 18 k-points, with a search for the band edges over many further k-points): 27 s on 16 vCPUs (Intel Xeon).", "Together these used 62 vCPU-minutes.", "Of these, the runs added for a study of the band edges with spin–orbit coupling (methods run: r²SCAN, r²SCAN+SOC) used 42 vCPU-minutes.", "A calculation may also rest on runs that weren't added for it."]}}